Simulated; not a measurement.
{"formula": "Ho6OsO12", "space_group": "R-3", "property": "relaxed structure and formation energy", "method": {"name": "r²SCAN", "program": "our DFT code", "known_error": "On compounds of trivalent lanthanides with 4f in the core in our tests, it missed measured volumes by 1.5% and five formation enthalpies by 0.1 eV per atom on average. Its competing phases and elements may have used any of our builds. Put on one zero, their energies agreed within 0.13 meV per atom in nine of ten, but about one magnetic run in fifty ended in another state."}, "notes": ["A learned potential took the relaxation's first steps, and DFT finished it. No distortion of lower symmetry was looked for, except any that an order of spins or orbitals brings, so the crystal may be unstable against one.", "The values with spin–orbit coupling rest on a further run, with no atom moved and the spins started along c. All the others leave it out. In our tests on six compounds, our DFT code and VASP differed by 0.01 eV per atom on average in the coupling's effect on the formation energy.", "The hull is built from a list of measured and predicted phases of these elements, in the same method. Most of those were relaxed by a learned potential and then loosely by DFT, which in a few left the potential's cell as it was.", "A label such as O1 counts that element's sites, in the structure's order.", "The formation energy is relative to hcp Ho (taken without spin, though weak 5d moments would lower that metal by about 20 meV per atom in r²SCAN with 4f frozen), hcp Os and O₂ molecules.", "Our list of phases has no other structure of this formula, so none was compared.", "Ho is calculated as trivalent, with its 4f electrons held in the core, so their moment and levels are left out. Its PAW file is pslibrary's, regenerated with an added f projector that was set by agreement with VASP.", "Holding 4f in the core leaves false steps in formation energy from one lanthanide to the next. In our tests against measurement, and relative to La₂O₃, the sesquioxides in plain r²SCAN are bound too weakly by 0.4 eV for each Pr, 0.25 for Nd and 0.1 for Sm, and too strongly by up to 0.1 for Tb to Er and 0.2 for Tm. Gd's and Lu's, with 4f in the valence, are 0.15 and 0.2 too weak on that scale. The steps are smaller in alloys. The energy above the hull mostly cancels these steps. A frozen 4f shell overstates the lanthanides' contraction. In our r²SCAN tests against measured cells, insulators' volumes were typically 2% too large with Pr or Nd and 1 to 2% too small with Dy to Tm, against 0.5% too large with Y, La or Lu.", "Its gap is called direct or indirect in the zone of the magnetic cell, which is twice as large as the crystal's primitive cell and folds its bands.", "Its values with spin–orbit coupling are our DFT code's without it, plus the changes that VASP finds in r²SCAN, since our DFT code can't add it with our PAW files that hold 4f electrons in the core.", "The magnetic orders were compared without spin–orbit coupling, which is strong on Os, and can change which is lowest.", "r²SCAN can choose the wrong magnetic order, or give one to a crystal that really has none."], "caution": "Some of these results are doubtful; see the notes after them.", "values": {"formation_energy_eV_per_atom": -3.39, "energy_above_hull_meV_per_atom": 0, "band_gap_eV": 0.31, "gap_is_direct": true, "least_direct_gap_eV": 0.31, "density_g_per_cm3": 9.08, "volume_Å3_per_atom": 13.2, "magnetic_order_without_4f_moments": "antiferromagnetic", "kind_of_order_is_decided_in_this_method": false, "net_moment_without_4f_moments_μB_per_formula_unit": 0.0, "formation_energy_with_spin_orbit_eV_per_atom": -3.38, "band_gap_with_spin_orbit_eV": 0.36, "dimensions_of_bonding": 3, "is_polar": false, "nearest_neighbours_Å": {"Os–O": 1.94, "Ho–O": 2.17}, "neighbours": {"Ho": "7 O at 2.17 to 2.64 Å", "Os": "6 O at 1.94 Å [OsO₆ octahedron, angles 86 to 94°]", "O1": "4 Ho at 2.17 to 2.26 Å", "O2": "1 Os at 1.94 Å and 3 Ho (1 at 2.36, 1 at 2.39 and 1 at 2.64 Å)"}, "shortest_distances_of_other_pairs_Å": {"Ho–Ho": 3.51, "Ho–Os": 3.56}, "lowest_mixture_of_other_formulas": [{"formula": "Ho2O3", "space_group": "Ia-3", "share_of_atoms": 0.526, "formation_energy_eV_per_atom": -3.946, "structure_is_from": "the Materials Project"}, {"formula": "Ho2OsO6", "space_group": "P2_12_12_1", "share_of_atoms": 0.474, "formation_energy_eV_per_atom": -2.726, "structure_is_by_analogy": true}], "energy_above_that_mixture_meV_per_atom": -22}, "structure": {"cell": {"a": 9.696, "c": 9.242}, "sites": [["Ho", "18f", 0.0422, 0.2547, 0.6436], ["Os", "3a", 0, 0, 0], ["O", "18f", 0.0328, 0.2232, 0.4003], ["O", "18f", 0.0391, 0.1855, 0.8886]], "relaxed_in": "r²SCAN", "before_relaxation": {"source": "a calculated one from the Alexandria database", "space_group": "R-3", "cell": {"a": 9.781, "c": 9.329}, "sites": [["Ho", "18f", 0.0413, 0.2539, 0.6433], ["Os", "3a", 0, 0, 0], ["O", "18f", 0.0324, 0.2228, 0.4003], ["O", "18f", 0.0371, 0.1854, 0.8881]]}}, "notes_on_the_results": {"notes": ["Through its 7 O, Ho shares edges with 8 Ho and 1 Os, and corners with 2 Ho and 1 Os. Through its 6 O, Os shares edges with 6 Ho, and corners with 6 Ho.", "The relaxed crystal is itself among the listed phases, one from Alexandria.", "The magnetic order is undecided, since the lowest states are too close to rank with confidence.", "A distortion to a lower symmetry strains the crystal by up to 0.8% and shifts atoms by up to 0.04 Å, which is averaged out in the structure that is given. Before that averaging, Os has 6 O (4 at 1.92 and 2 at 1.98 Å).", "In VASP's r²SCAN, the gap with spin–orbit coupling is 0.36 eV, against 0.35 eV without it. Spin–orbit coupling changes the gap by at most a third, and on average narrows the direct gaps by under a third of the least one, so the bands are taken not to be inverted by it. Its band edges weren't searched for again with spin–orbit coupling, so its gap with that may be too wide.", "Without a U, the gap in r²SCAN of a compound with moments on an open d shell can be several times too narrow."]}, "run_times": {"relaxation_and_ground_state": ["The learned potential PET-OMat, first guess at the structure, which DFT may not use (19 atoms): 11 s on 4 vCPUs (AMD EPYC).", "Our DFT code, r²SCAN single point, 2 runs (19 atoms): 13 s (128 k-points, light settings) and 17 s (54 k-points, spin-polarised) on 4 vCPUs (Intel Xeon).", "Our DFT code, r²SCAN single point, 15 runs (spin-polarised): from 7 s (19 atoms, 100 k-points, light settings) to 2.0 min (38 atoms, 64 k-points, light settings) on 16 vCPUs, summing to 12 min.", "Our DFT code, r²SCAN relaxation, 4 runs (spin-polarised): from 18 s (19 atoms, 160 k-points, 5 steps) to 2.4 min (38 atoms, 40 k-points, 9 steps) on 16 vCPUs, summing to 4.2 min.", "Our DFT code, r²SCAN single point with band energies, 2 runs (38 atoms, 100 k-points, spin-polarised): 79 s (bands at 30 k-points) and 3.4 min (bands at 170 k-points) on 16 vCPUs (Intel Xeon)."]}}